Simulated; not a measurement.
{"formula": "TiN", "space_group": "Fm-3m", "property": "the elastic constants, and the bulk, shear and Young's moduli, in HSE06", "method": {"name": "small strains in HSE06, starting from the crystal as relaxed in HSE06", "program": "dft", "run_in": "HSE06", "as_run": ["The DFT code strained the relaxed crystal in HSE06. Its stresses are corrected for a coarse k-mesh by runs of r²SCAN. r²SCAN has next to no gap there, so that correction is rough."], "in_general": "The crystal is relaxed in HSE06, with D3 dispersion if its ground state is in HSE06+D3 or has layers, chains or molecules, and strained slightly along each independent direction, in its magnetic order. Each cell's atoms are relaxed on a coarse k-mesh, and r²SCAN's change of stress on a fine one corrects for that, except in magnetic, correlated or nearly gapless insulators. The moduli are Hill's means at 0 K. The DFT code relaxes the crystal and each strained cell's atoms, and gives the stresses. Our own scripts combine them and fit the constants."}, "caution": "Some of these results are doubtful; see the notes after them.", "values": {"bulk_modulus_in_HSE06_in_GPa": 314, "shear_modulus_in_HSE06_in_GPa": 210, "Young's_modulus_in_HSE06_in_GPa": 516}, "structure": {"cell": {"a": 4.207}, "sites": [["Ti", "4a", 0, 0, 0], ["N", "4b", 0.5, 0.5, 0.5]], "relaxed_in": "HSE06", "starting_structure": "a measured one from the Crystallography Open Database"}, "notes_on_the_results": {"notes": ["The DFT code strained the relaxed crystal in HSE06. Its stresses are corrected for a coarse k-mesh by runs of r²SCAN. r²SCAN has next to no gap there, so that correction is rough.", "Elastic constants in GPa (atoms relaxed under strains of about 2%): C₁₁ = 649, C₁₂ = 147, C₄₄ = 187.", "A polycrystal, by Hill's mean: bulk modulus 314 GPa, shear modulus 210 GPa, Young's modulus 516 GPa, Poisson's ratio 0.23.", "With 3,375 k-points on the coarse mesh in place of 2,197, the bulk and shear moduli are 314 and 211 GPa, and single strains' stiffnesses move by up to 2%.", "Held at the hybrid's lattice and not its own, and with its atoms relaxed, r²SCAN gives a bulk modulus of 321 GPa and a shear modulus of 212 GPa."], "on_the_method": {"caveats": ["With 3,375 k-points on the coarse mesh in place of 2,197, the bulk and shear moduli are 314 and 211 GPa, and single strains' stiffnesses move by up to 2%."]}}, "run_times": {"this_calculation": ["r²SCAN relaxation in a fixed cell for the elastic constants (2 atoms, 27×27×27 k-mesh, 1 step): 9 s on 4 vCPUs (Intel Xeon).", "r²SCAN relaxation in a fixed cell for the elastic constants, 2 runs (2 atoms, 27×27×27 k-mesh, 1 step): 5 to 6 s each on 16 vCPUs (AMD EPYC).", "HSE06 relaxation in a fixed cell for the elastic constants, 2 runs (2 atoms, 13×13×13 k-mesh, 1 step): 48 s each on 16 vCPUs (AMD EPYC).", "r²SCAN single point for the elastic constants, 6 runs (2 atoms): from 5 s (13×13×13 k-mesh) to 23 s (27×27×27 k-mesh) on 4 vCPUs (Intel Xeon), summing to 67 s.", "HSE06 single point for the elastic constants, 2 runs (2 atoms, 15×15×15 k-mesh): 86 to 89 s each on 16 vCPUs (AMD EPYC).", "Together these used 80 vCPU-minutes."]}}